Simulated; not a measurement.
{"formula": "CaCo2GeSi", "space_group": "I4mm", "property": "surface energy and work function", "of": {"face": "(1 0 1)", "terminations": ["Co, with Ge at 0.46 Å beneath it as cut", "Ca, with Co at 0.93 Å beneath it as cut"]}, "method": {"name": "r²SCAN on a slab", "program": "dft", "known_error": "In our r²SCAN tests, work functions were 0.2 eV too low on average and up to 0.7 (37 faces of 16 crystals), and five elements' mean surface energies within 21% of measurement; compounds' are untested."}, "notes": ["The slab has no spin, so any moment that Co would take up at the face is left out.", "The surface stress is rough: in our test on one face of a metal, it went from 0.8 to 1.9 N/m with the mesh and the thickness.", "The cut breaks 19.0 Ca–Co (3.14 to 3.23 Å), 9.5 Ca–Ge (3.05 Å), 9.5 Ca–Si (3.08 Å), 9.5 Co–Co (2.76 Å), 4.7 Co–Ge (2.32 Å) and 4.7 Co–Si (2.24 Å) bonds per nm², for the two new faces together.", "The slab's two sides differ, so its energy and stress are their means, and any pair of numbers is in the order of the terminations.", "The slab is bare and stoichiometric. A learned potential (PET-OMat) chose its cut and starting positions, from which r²SCAN relaxed it, with its middle held. A reconstruction may have been missed, and no other thickness was tried.", "The remaining notes are on the crystal's structure and ground state.", "r²SCAN puts the magnetic metals Cr, Fe and Co too low in energy beside many of their compounds, so one that has been made can seem unstable, most of all where that element is among its competing phases."], "structure": {"cell": {"a": 3.898, "c": 10.088}, "sites": [["Ca", "2a", 0, 0, 0], ["Co", "4b", 0, 0.5, 0.2446], ["Ge", "2a", 0, 0, 0.3697], ["Si", "2a", 0, 0, 0.6356]], "relaxed_in": "r²SCAN", "starting_structure": "a calculated one from the Open Quantum Materials Database", "slab": {"atoms": 20, "thickness_A": 14.5, "surface_cell": {"a": 3.9, "b": 5.75, "gamma": 109.8}}}, "values": {"mean_surface_energy_J_per_m2": 1.91, "work_function_eV": [4.9, 2.5], "mean_tensile_surface_stress_averaged_over_directions_N_per_m": 0.8, "outer_atoms_move_out_from_slab_middle_A": [{"Co": -0.31}, {"Ca": -0.1}]}, "ground_state": {"method": "r²SCAN", "program": "dft", "energy_above_hull_meV_per_atom": 19, "magnetic_order": "none"}, "notes_on_the_results": {"notes": ["Another cut of this face gives 1.83 J/m², as the mean of its two sides."]}, "run_times": {"this_property": ["The learned potential PET-OMat, first guess at the structure, which DFT may not use (5 atoms): 9 s on 4 vCPUs (Intel Xeon).", "The learned potential PET-OMat, screening and relaxations of candidate slabs, 3 runs (at most 112 atoms): from 44 s (1 face) to 3.0 min (12 faces) on 16 vCPUs, summing to 4.5 min.", "r²SCAN relaxation in a fixed cell, 5 runs (cell with vacuum): from 20 s (15 atoms, 100 k-points, 4 steps) to 2.6 min (40 atoms, 35 k-points, 5 steps) on 16 vCPUs (Intel Xeon), summing to 7.5 min.", "r²SCAN single point, 4 runs: from 73 s to 2.6 min (both of those: 5 atoms, 2,548 k-points) on 4 vCPUs (Intel Xeon), summing to 7.0 min.", "r²SCAN single point, 6 runs: from 33 s (20 atoms, 196 k-points, cell with vacuum) to 4.3 min (40 atoms, 70 k-points, cell with vacuum) on 16 vCPUs, summing to 10 min.", "Together these used 6.4 vCPU-hours.", "These runs were for 5 cuts of its faces together."]}}